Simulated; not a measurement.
{"formula": "HoCr2Si2", "space_group": "I4/mmm", "property": "plasma frequency and Fermi velocity", "method": {"name": "r²SCAN", "program": "Our DFT code and BoltzTraP2 26.3.1", "known_error": "In our tests on 28 metals, its plasma frequencies missed the measured ones by 13% in the median and were mostly too high, most of all in the magnets Fe and FeSn, at 1.7 and 2.6 times the measured."}, "notes": ["BoltzTraP2 interpolated the bands from 244 irreducible k-points. The sums over the Fermi surface are at 300 K, without spin–orbit coupling. The plasma frequency is Drude's, unscreened. All electrons are taken to have one mean free path λ, which isn't calculated. Correlations that make electrons heavier are left out.", "These are the figures of the magnetic order that is given, and can change much with that order.", "The remaining notes are on the crystal's structure and ground state.", "Ho is calculated as trivalent, with its 4f electrons held in the core, so their moment and levels are left out. Its PAW file is pslibrary's, regenerated with an added f projector that was set by agreement with VASP.", "r²SCAN can give a metal moments that are too large, or that the real one lacks, and can choose the wrong order.", "r²SCAN's large moments on Cr made several metals' volumes over 5% too large in our tests."], "values": {"plasma_frequency_eV": 3.09, "rms_fermi_velocity_1e5_m_per_s": 3.7, "resistivity_times_mean_free_path_1e-16_ohm_m2": 20.9, "lowest_plasma_frequency_eV": 2.65, "highest_plasma_frequency_eV": 3.29, "resistivity_times_mean_free_path_along_best_axis_1e-16_ohm_m2": 19.0, "resistivity_times_mean_free_path_along_worst_axis_1e-16_ohm_m2": 26.0}, "structure": {"cell": {"a": 3.957, "c": 10.677}, "sites": [["Ho", "2a", 0, 0, 0], ["Cr", "4d", 0, 0.5, 0.25], ["Si", "4e", 0, 0, 0.389]], "relaxed_in": "r²SCAN", "starting_structure": "a measured one from the Crystallography Open Database"}, "ground_state": {"method": "r²SCAN", "program": "our DFT code", "energy_above_hull_meV_per_atom": 0, "magnetic_order_without_4f_moments": "antiferromagnetic"}, "notes_on_the_results": {"notes": ["The plasma frequency is 3.29 eV in the ab plane and 2.65 along c, with a root mean square of 3.09. On their own k-mesh, these sums have 0.45 states per eV and atom at the Fermi level.", "The resistivity times λ is 19.0 × 10⁻¹⁶ Ω m² in the ab plane and 26.0 along c, with a harmonic mean of 20.9."]}, "run_times": {"this_property": ["Our DFT code, r²SCAN single point with band energies (5 atoms, 1,125 k-points, bands at 89 k-points, spin-polarised): 25 s on 4 vCPUs (AMD EPYC).", "Our DFT code, r²SCAN single point with band energies, 2 runs (5 atoms, 1,125 k-points, spin-polarised): 15 s (bands at 320 k-points) and 16 s (bands at 244 k-points) on 16 vCPUs (AMD EPYC).", "BoltzTraP2, band interpolation and Boltzmann transport, 2 runs (5 atoms, 4 bands): 6 s (89 irreducible k-points) and 7 s (244 irreducible k-points) on 4 vCPUs (Intel Xeon).", "Together these used 11 vCPU-minutes."]}}